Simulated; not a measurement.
{"formula": "Sc4MgPdGa2", "space_group": "R-3m", "property": "optical response and colour of a metal", "method": {"name": "r²SCAN", "program": "dft", "known_error": "In our tests on 21 metals, its reflectance near 633 nm missed the measured one by 4 percentage points in the median, but by 19 to 28 in copper, TiN and AuAl₂, and in an earlier test by 38 in VN."}, "notes": ["The spectrum is that of independent particles, without local fields or spin–orbit coupling. The free electrons' damping isn't calculated, but taken as 0.1 eV. The transitions between bands are smeared by 0.1 eV, and their lifetimes, which would smooth peaks and dips, are left out.", "A reflectance is a flat surface's at normal incidence, and the colour is that of its mirror reflection in daylight. They and ε are means over polarisations. The film is free-standing and has that mean ε, and the sunlight is AM1.5G. The sphere is far smaller than the wavelength, and a value for a range is a mean over photon energy.", "The lowest plasmon is taken as the first energy at which ε₁ rises through zero with an ε₂ under 2, or under 5 if that zero is sharp. The strongest peak of energy loss can lie far higher. Over 8 eV ε₁ often grazes zero, so the plasmon can be many eV wide, and another zero could have counted. Its energy hasn't been tested against measurement."], "values": {"unscreened_plasma_energy_of_free_electrons_eV": 2.6, "least_unscreened_plasma_energy_over_polarisations_eV": 2.5, "polarisation_of_plasmon_and_onset": "along c", "lowest_plasmon_eV": 13.24, "interband_onset_eV": null, "reflectance_percent": {"450 nm": 49, "550 nm": 51, "633 nm": 55, "650 nm": 55}, "permittivity_at_633_nm": {"ε1": -0.83, "ε2": 20}, "interband_ε2": {"0.5 eV": 61, "0.75 eV": 33, "1 eV": 25, "1.25 eV": 24, "1.5 eV": 22, "2 eV": 20, "3 eV": 10, "5 eV": 10}, "plasmonic_quality_−ε1/ε2_at_633_nm": 0.04, "colour_CIELAB": {"L*": 77, "a*": 2, "b*": 3, "C*": 4}, "sunlight_absorbed_by_an_opaque_piece_percent": 46, "daylight_through_a_10_nm_film_percent": 27, "width_of_hyperbolic_range_eV": 0.0, "absorption_of_a_small_sphere_in_water_um2_per_um3": {"400 to 700 nm": 18, "700 to 1350 nm": 5.5}, "mean_interband_ε2_from_800_to_2500_nm": 30}, "structure": {"cell": {"a": 4.782, "c": 23.412}, "sites": [["Sc", "6c", 0, 0, 0.1311], ["Sc", "6c", 0, 0, 0.3833], ["Mg", "3a", 0, 0, 0], ["Pd", "3b", 0, 0, 0.5], ["Ga", "6c", 0, 0, 0.2576]], "relaxed_in": "r²SCAN", "starting_structure": "a calculated one from the Alexandria database"}, "ground_state": {"method": "r²SCAN", "program": "dft", "energy_above_hull_meV_per_atom": 33, "magnetic_order": "none"}, "notes_on_the_results": {"notes": ["The free electrons' plasma energy is 2.60 eV (2.5 across c and 2.8 along c). The plasmon is given for light polarised along c, where the crystal conducts best. That polarisation's ε₁ first rises through zero at 0.78 eV, but with an ε₂ of 24 that is too damped to count as a plasmon. The lowest zero that is sharp, or has little loss, is the plasmon at 13.24 eV.", "For light polarised along c, the ε₂ of the transitions between bands is already over 1 at 0.3 eV, the lowest energy that is looked at, so no onset is given. A clear window, in which it stays under 1 just above the plasmon, is looked for only where the plasmon lies under 5 eV.", "The absorption of a small sphere of it in water has no strong, clear peak between 0.5 and 5 eV, but rises to 49 μm² per μm³ by 5 eV. The sphere's plasmon needs ε₁ near −3.5 and a small ε₂.", "From 3.16 eV to 3.58 eV, ε₁ is negative for one polarisation and positive for another, and that is the widest of several such stretches. But to count as hyperbolic it has to be larger in size than ε₂ in both, and no such range is 0.05 eV wide. Within that stretch it comes nearest at 3.25 eV, where ε is 0.81 + 8.8i across c and −0.86 + 9.5i along c."]}, "run_times": {"this_property": ["r²SCAN single point with independent-particle optics (8 atoms, 500 k-points, 121 bands, k·p interpolation between the k-points): 65 s on 4 vCPUs (AMD EPYC)."]}}